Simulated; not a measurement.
{"formula": "ErNbO4", "space_group": "C2/c", "property": "electric field gradients and quadrupole couplings", "method": {"name": "r²SCAN", "program": "our DFT code", "known_error": "In our tests on 74 crystals, 83 quadrupole couplings of various elements lay typically 10% from the measured ones, and within 25% four times in five, though small ones can be far off."}, "notes": ["The gradients are for atoms at rest. Vzz is the tensor's principal value of largest size. A coupling is the size of eQVzz/h, for the isotope's tabulated quadrupole moment Q (Stone, IAEA, INDC(NDS)-0833, 2021). A site's number counts its element's sites in the structure's order.", "Any hyperfine field from the 4f moments of Er is left out.", "The remaining notes are on the crystal's structure and ground state.", "Er is calculated as trivalent, with its 4f electrons held in the core, so their moment and levels are left out. Its PAW file is pslibrary's, regenerated with an added f projector that was set by agreement with VASP.", "The gap in r²SCAN is usually too narrow, but the 4f levels that are left out, above all Pr's and Tb's, can really lie inside a wide gap, and make the real one narrower still."], "caution": "Some of these results are doubtful; see the notes after them.", "values": {"sites": {"Er": {"Vzz_1e21_V_per_m2": null}, "Nb": {"Vzz_1e21_V_per_m2": -9.78, "asymmetry": 0.57, "Vzz_axis": "at 63° to its shortest bond (to O)", "isotope": "93Nb", "quadrupole_coupling_size_MHz": 75.7, "highest_NQR_line_MHz": 12.3}, "O1": {"Vzz_1e21_V_per_m2": -1.04, "asymmetry": 0.93, "isotope": "17O", "quadrupole_coupling_size_MHz": 0.644, "highest_NQR_line_MHz": 0.172}, "O2": {"Vzz_1e21_V_per_m2": -2.07, "asymmetry": 0.69, "isotope": "17O", "quadrupole_coupling_size_MHz": 1.28, "highest_NQR_line_MHz": 0.356}}}, "structure": {"cell": {"a": 7.037, "b": 10.872, "c": 5.067, "beta": 132.05}, "sites": [["Er", "4e", 0, 0.1282, 0.25], ["Nb", "4e", 0, 0.6092, 0.25], ["O", "8f", 0.1633, 0.2884, 0.6624], ["O", "8f", 0.2508, 0.0322, 0.7951]], "relaxed_in": "r²SCAN", "starting_structure": "a calculated one from the Materials Project"}, "ground_state": {"method": "r²SCAN", "program": "our DFT code", "energy_above_hull_meV_per_atom": 0, "magnetic_order_without_4f_moments": "none"}, "notes_on_the_results": {"notes": ["In 10²¹ V/m², Vzz comes out as +5.56 (asymmetry 0.36) at Er. That isn't given as a value, since the 4f electrons are frozen as a round shell, which leaves out their own gradient.", "By Löwdin's projections, Nb's d orbitals hold 3.07 electrons, and dxy + dx²−y² − (dxz + dyz)/2 − dz² is −0.07, with z along the axis of Vzz. These counts move charge from anions to cations, so they compare only between sites with like neighbours, and to about 0.03 electron. A positive imbalance makes Vzz more positive, but uneven p orbitals, which aren't counted, often outweigh it.", "Where the asymmetry is near 1, Vzz's sign and axis say little."]}, "run_times": {"this_property": ["Our DFT code, r²SCAN single point with electric field gradients (12 atoms, 288 k-points): 22 s on 4 vCPUs (AMD EPYC).", "Our DFT code, r²SCAN single point (12 atoms, 288 k-points): 21 s on 4 vCPUs (AMD EPYC).", "Together these used 2.9 vCPU-minutes."]}}